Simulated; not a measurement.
{"material": "amorphous SiO₂/largely crystalline HfO₂ with an oxide layer of 75% Li and 25% Ba", "family": "dipole layers between amorphous silica and largely crystalline hafnia", "design": {"dopant": "Li", "codopant": "Ba", "share": 25}, "added_cations_1e14_per_cm2": {"Ba": 1.81, "Li": 5.44}, "method": "Learned potentials made this structure. NEP89 quenched the two films, and PET-MAD relaxed them, and then, with every mass set to 25 u, melted the middle of the stack at 5000 K, held it at 3200 K for 4.5 ps, cooled it to 1400 K in 9 ps and then to 100 K, and relaxed it. r²SCAN at 500 eV (PAW, Γ point, dipole correction) then relaxed it for up to 12 steps, towards 0.12 eV/Å. Atoms tagged 0 stayed where the potentials put them, and those tagged 2 moved as one body. The undoped stacks' and crystalline oxides' values were calculated beforehand in the DFT code, with the same PAW files. A threshold shift is the vacuum step of a blank, which is the same stack with a layer of HfO₂, less this stack's.", "check_against_measurements": "This method missed its check: for six elements, differences between mean shifts were 0.32 V off, where 0.25 was allowed and predicting no change gives 0.44. That supports a large change's direction, and not its size. The other quantities are unchecked. No measured shift was compared for Ba. No measured shift was compared for Li.", "limits": "There is no silicon channel, gate metal or fixed charge, and the layer was put at the interface by hand. The potentials have no explicit long-range electrostatics. PET-MAD's energies favour large dipoles more than r²SCAN's do, so it probably exaggerates differences between layers. The slab's free faces can set its gap. The melt's height is fixed by an assumed volume for each oxide, which the added thickness mostly repeats.", "note": "This is one small glass. Its step scatters from glass to glass by 0.6 to 1.2 V, depending on the layer, so only the mean of many is a prediction. A state's shares are as the DFT code divides it among the atoms, and another division would give other shares.", "zero_of_the_shifts": "The blank only adds HfO₂ to HfO₂, which should shift nothing, yet its vacuum step lies 0.26 ± 0.05 V from that of the stack with no layer, for an unknown cause. So the zero of these shifts is unsure by about that much, and those from the blank were mostly more negative than the measured ones.", "threshold_shift_of_all_cells_V": {"mean": -1.077, "standard_error": 0.077, "cells": 126, "mean_from_the_stack_with_no_layer": -0.805}, "r2SCAN": {"vacuum_step_hafnia_less_silica_eV": -0.173, "slab_gap_eV": 4.206, "highest_filled_state_shares": {"O": 0.95, "Si": 0.0, "Hf": 0.04, "Li": 0.01, "Ba": 0.0}, "lowest_empty_state_shares": {"O": 0.65, "Si": 0.28, "Hf": 0.01, "Li": 0.06, "Ba": 0.01}, "threshold_shift_V": -1.471, "largest_force_left_eV_per_angstrom": 0.04, "dopants": {"Ba": {"effective_coordination_number": 5.76, "oxygen_bond_angstrom": 2.7, "share_of_its_oxygens_on_Si": 0.42, "share_of_its_oxygens_on_Hf": 0.83}, "Li": {"effective_coordination_number": 2.97, "oxygen_bond_angstrom": 1.954, "share_of_its_oxygens_on_Si": 0.65, "share_of_its_oxygens_on_Hf": 0.53}}, "Si_O_Si_bridges": 40, "oxygens_on_one_Si": 16, "O_O_bonds": 0}, "structure_from_the_learned_potentials": {"cell_angstrom": [10.5, 10.5, 28.0], "elements": "O Si Si O O Si Si O O Si O O Si O O O O O Si O O O O O O O O O Si O O Si O O O Si Si O O O Si O O O Si O O Si O O Si Si Si O Si O O O O Si O O Si Si Si O Si Si O O O O O O Hf O Hf Hf O O O O Hf Hf O Hf O O O O O O Hf Hf O O Hf Hf O O Hf O O Hf Hf O O O O Hf Hf O O Hf O O Hf O O O O O Hf O O Hf O Hf O Hf O O O O Hf O O O Hf O O O O Hf O Li O O Li O Ba Li Ba Li Li Li O", "tags": "0111010000010110100011110101010100000000111101111010001110010101110110011122112221212211122212112211221222211112112111221212121112222212112211211111111111111", "positions_angstrom": [[0.079, 10.281, 7.698], [8.026, 1.278, 10.881], [4.922, 6.889, 12.614], [0.791, 4.03, 9.879], [1.404, 2.57, 7.494], [6.436, 3.258, 9.165], [5.028, 10.358, 7.062], [2.867, 2.865, 5.384], [10.083, 4.404, 7.717], [9.795, 4.608, 6.106], [2.537, 8.238, 8.466], [6.921, 0.067, 10.613], [1.362, 2.436, 5.872], [3.555, 1.104, 15.189], [3.17, 2.904, 11.568], [9.0, 10.304, 5.538], [6.653, 4.926, 9.321], [5.268, 10.115, 8.641], [1.043, 3.939, 8.294], [8.203, 4.44, 5.755], [8.189, 9.225, 8.935], [5.881, 6.056, 11.565], [9.549, 0.858, 14.729], [0.163, 8.984, 9.89], [4.459, 1.349, 6.758], [6.932, 1.137, 14.624], [0.972, 0.906, 5.482], [8.735, 9.378, 16.586], [0.024, 10.211, 6.06], [9.407, 5.889, 10.499], [4.045, 9.175, 6.529], [4.509, 1.978, 11.405], [6.815, 3.069, 7.538], [0.403, 8.743, 5.539], [2.076, 5.134, 7.899], [9.358, 0.05, 8.75], [3.682, 5.298, 8.121], [0.218, 3.483, 5.345], [10.279, 6.094, 5.656], [7.656, 1.917, 5.419], [5.753, 6.185, 9.974], [0.984, 7.176, 14.602], [5.688, 6.771, 14.032], [5.478, 2.134, 12.662], [0.621, 7.326, 6.279], [4.237, 5.633, 9.61], [4.058, 0.389, 11.386], [3.711, 9.554, 12.289], [6.232, 7.744, 9.57], [2.228, 7.192, 6.068], [3.678, 9.996, 15.366], [4.264, 2.882, 6.23], [7.805, 0.562, 6.284], [8.265, 0.832, 7.829], [8.352, 1.712, 14.05], [5.18, 2.546, 9.915], [7.707, 2.675, 10.039], [6.435, 10.212, 6.28], [4.238, 3.925, 7.487], [1.88, 7.545, 15.861], [4.31, 6.599, 7.367], [1.407, 6.662, 10.112], [3.308, 7.849, 7.077], [0.44, 5.484, 10.662], [1.102, 7.93, 9.143], [9.46, 0.828, 10.161], [7.058, 3.302, 5.967], [6.596, 9.403, 9.441], [1.268, 7.118, 17.347], [5.545, 3.432, 5.35], [0.199, 7.421, 7.863], [8.561, 3.248, 14.551], [9.553, 7.42, 19.037], [0.858, 1.746, 17.121], [4.164, 3.912, 21.129], [0.282, 3.915, 22.603], [5.192, 9.062, 18.416], [2.618, 4.27, 12.867], [5.579, 5.667, 20.646], [3.05, 5.662, 20.841], [2.724, 0.411, 22.652], [6.74, 7.718, 18.653], [6.828, 2.161, 22.229], [10.198, 5.597, 18.248], [8.301, 5.663, 20.841], [6.828, 9.161, 22.229], [9.625, 0.067, 18.827], [8.17, 1.884, 17.18], [5.26, 5.934, 17.204], [7.973, 7.411, 22.653], [5.533, 3.915, 22.601], [5.577, 2.165, 20.644], [8.035, 3.805, 16.586], [1.579, 9.16, 22.231], [4.201, 3.942, 14.064], [9.545, 3.955, 19.068], [1.578, 5.661, 22.232], [4.165, 7.413, 21.13], [1.504, 4.52, 18.19], [4.339, 4.313, 19.05], [1.578, 2.162, 22.229], [0.283, 0.415, 22.603], [6.831, 10.356, 18.421], [9.416, 3.912, 21.129], [9.415, 7.414, 21.129], [0.282, 7.417, 22.605], [0.328, 2.166, 20.646], [6.308, 4.073, 15.528], [6.878, 3.658, 18.399], [6.429, 5.58, 18.693], [1.447, 3.483, 16.273], [3.051, 9.161, 20.841], [0.902, 5.233, 12.176], [9.628, 0.716, 16.722], [7.974, 0.411, 22.652], [4.829, 9.499, 16.453], [4.788, 5.468, 15.284], [1.406, 3.68, 14.311], [2.723, 7.409, 22.654], [3.05, 2.164, 20.84], [8.16, 5.669, 17.464], [8.3, 9.163, 20.841], [3.248, 5.608, 18.014], [2.724, 3.911, 22.655], [5.383, 1.893, 16.782], [9.414, 0.413, 21.128], [4.32, 0.329, 19.016], [5.219, 2.28, 14.769], [2.282, 9.211, 15.884], [4.164, 0.413, 21.128], [5.532, 0.416, 22.602], [0.33, 5.667, 20.647], [8.301, 2.163, 20.839], [5.532, 7.416, 22.605], [8.384, 8.963, 18.456], [0.329, 9.166, 20.645], [10.132, 4.5, 16.391], [3.911, 7.514, 18.957], [6.829, 5.661, 22.231], [5.579, 9.165, 20.646], [3.317, 6.795, 15.929], [3.282, 4.292, 16.425], [7.974, 3.911, 22.654], [6.099, 1.765, 18.492], [4.716, 8.314, 11.842], [8.684, 4.568, 9.465], [8.393, 1.561, 12.404], [4.136, 9.544, 13.882], [9.088, 7.683, 9.736], [2.183, 9.158, 12.15], [9.579, 5.595, 13.947], [6.761, 10.194, 15.877], [1.698, 9.635, 18.551], [1.897, 7.444, 12.903], [0.816, 9.953, 11.318], [0.552, 2.786, 18.92], [3.456, 6.177, 12.826]]}, "structure_after_r2SCAN": {"cell_angstrom": [10.5, 10.5, 28.0], "elements": "O Si Si O O Si Si O O Si O O Si O O O O O Si O O O O O O O O O Si O O Si O O O Si Si O O O Si O O O Si O O Si O O Si Si Si O Si O O O O Si O O Si Si Si O Si Si O O O O O O Hf O Hf Hf O O O O Hf Hf O Hf O O O O O O Hf Hf O O Hf Hf O O Hf O O Hf Hf O O O O Hf Hf O O Hf O O Hf O O O O O Hf O O Hf O Hf O Hf O O O O Hf O O O Hf O O O O Hf O Li O O Li O Ba Li Ba Li Li Li O", "tags": "0111010000010110100011110101010100000000111101111010001110010101110110011122112221212211122212112211221222211112112111221212121112222212112211211111111111111", "positions_angstrom": [[0.079, 10.281, 7.698], [8.047, 1.349, 10.863], [4.924, 7.116, 12.494], [0.78, 4.053, 9.877], [1.404, 2.57, 7.494], [6.452, 3.316, 9.141], [5.028, 10.358, 7.062], [2.867, 2.865, 5.384], [10.083, 4.404, 7.717], [9.795, 4.608, 6.106], [2.537, 8.238, 8.466], [6.951, 0.122, 10.601], [1.362, 2.436, 5.872], [3.729, 1.378, 14.944], [3.205, 3.108, 11.524], [9.0, 10.304, 5.538], [6.677, 4.977, 9.291], [5.268, 10.115, 8.641], [1.043, 3.939, 8.294], [8.203, 4.44, 5.755], [8.187, 9.246, 8.934], [5.882, 6.193, 11.52], [9.688, 1.268, 14.678], [0.129, 9.02, 9.855], [4.459, 1.349, 6.758], [7.042, 1.482, 14.586], [0.972, 0.906, 5.482], [8.841, 9.821, 16.527], [0.024, 10.211, 6.06], [9.407, 5.933, 10.467], [4.045, 9.175, 6.529], [4.528, 2.17, 11.358], [6.815, 3.069, 7.538], [0.403, 8.743, 5.539], [2.076, 5.134, 7.899], [9.358, 0.05, 8.75], [3.682, 5.298, 8.121], [0.218, 3.483, 5.345], [10.279, 6.094, 5.656], [7.656, 1.917, 5.419], [5.765, 6.23, 9.927], [1.032, 7.543, 14.489], [5.679, 7.093, 13.91], [5.558, 2.38, 12.554], [0.621, 7.326, 6.279], [4.252, 5.639, 9.601], [4.081, 0.597, 11.33], [3.718, 9.732, 12.152], [6.252, 7.769, 9.493], [2.228, 7.192, 6.068], [3.76, 10.286, 15.212], [4.264, 2.882, 6.23], [7.805, 0.562, 6.284], [8.265, 0.832, 7.829], [8.455, 2.048, 13.984], [5.173, 2.64, 9.847], [7.725, 2.733, 10.003], [6.435, 10.212, 6.28], [4.238, 3.925, 7.487], [1.929, 7.938, 15.744], [4.31, 6.599, 7.367], [1.406, 6.696, 10.096], [3.308, 7.849, 7.077], [0.438, 5.52, 10.643], [1.095, 7.962, 9.14], [9.475, 0.869, 10.139], [7.058, 3.302, 5.967], [6.599, 9.435, 9.45], [1.305, 7.549, 17.23], [5.545, 3.432, 5.35], [0.199, 7.421, 7.863], [8.612, 3.612, 14.398], [9.616, 7.894, 18.931], [0.945, 2.176, 17.085], [4.224, 4.392, 21.026], [0.342, 4.395, 22.501], [5.246, 9.511, 18.305], [2.684, 4.488, 12.823], [5.639, 6.147, 20.543], [3.11, 6.142, 20.738], [2.784, 0.891, 22.549], [6.794, 8.18, 18.561], [6.887, 2.641, 22.127], [10.245, 6.074, 18.137], [8.361, 6.142, 20.738], [6.888, 9.64, 22.127], [9.663, 0.549, 18.756], [8.236, 2.321, 17.064], [5.325, 6.379, 17.109], [8.033, 7.89, 22.55], [5.593, 4.395, 22.498], [5.637, 2.645, 20.541], [8.106, 4.238, 16.499], [1.639, 9.639, 22.128], [4.302, 4.269, 13.978], [9.598, 4.426, 18.954], [1.638, 6.141, 22.129], [4.225, 7.892, 21.028], [1.557, 4.993, 18.11], [4.4, 4.782, 18.95], [1.638, 2.641, 22.126], [0.342, 0.895, 22.5], [6.868, 10.815, 18.245], [9.476, 4.392, 21.026], [9.474, 7.893, 21.027], [0.342, 7.896, 22.503], [0.388, 2.646, 20.543], [6.4, 4.479, 15.441], [6.926, 4.105, 18.27], [6.498, 6.039, 18.594], [1.5, 3.914, 16.239], [3.111, 9.641, 20.738], [0.894, 5.329, 12.158], [9.711, 1.16, 16.673], [8.034, 0.89, 22.549], [4.912, 9.856, 16.317], [4.846, 5.81, 15.228], [1.522, 3.922, 14.289], [2.783, 7.889, 22.551], [3.11, 2.644, 20.737], [8.216, 6.12, 17.364], [8.36, 9.642, 20.738], [3.301, 6.066, 17.92], [2.784, 4.391, 22.552], [5.384, 2.341, 16.685], [9.474, 0.893, 21.025], [4.376, 0.786, 18.906], [5.329, 2.617, 14.659], [2.337, 9.596, 15.779], [4.223, 0.892, 21.026], [5.592, 0.896, 22.499], [0.389, 6.146, 20.544], [8.36, 2.643, 20.737], [5.592, 7.895, 22.502], [8.435, 9.434, 18.387], [0.389, 9.645, 20.542], [10.187, 4.933, 16.271], [3.944, 7.986, 18.844], [6.889, 6.141, 22.128], [5.639, 9.645, 20.544], [3.36, 7.184, 15.814], [3.345, 4.712, 16.344], [8.034, 4.391, 22.551], [6.12, 2.221, 18.381], [4.766, 8.529, 11.678], [8.692, 4.545, 9.537], [8.452, 1.72, 12.355], [4.085, 9.678, 13.75], [9.054, 7.661, 9.634], [2.206, 9.318, 11.926], [9.594, 5.966, 13.842], [6.869, 10.594, 15.882], [1.757, 10.056, 18.443], [1.923, 7.673, 12.788], [0.778, 10.129, 11.208], [0.621, 3.267, 18.843], [3.448, 6.429, 12.681]]}, "run_times": ["melt and quench of 2 cells with the learned potential PET-MAD, 64 runs (157 atoms): 1,957 to 4,808 s each on 4 vCPUs (AMD EPYC, Intel Xeon).", "r²SCAN relaxation, 126 runs (157 atoms): 85 to 944 s each on 16 vCPUs (AMD EPYC, Intel Xeon).", "HSE06 single point, 4 runs (157 atoms): 383 to 562 s each on 16 vCPUs (AMD EPYC)."]}